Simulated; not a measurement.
{"formula": "Bi5CuS8", "space_group": "F-43m", "property": "orbital make-up of the electronic states", "method": {"name": "r²SCAN+rVV10, with Löwdin's projections of the states", "program": "our DFT code", "known_error": "In our tests on 61 crystals, our DFT code and VASP agreed within 0.05 eV on a centre and 1 point on a share nine times in ten, but another choice of orbitals often changes a share by 10 to 60% of itself, and typically moves a centre by 0.1 eV, or by 0.3 for an early metal's d and 0.7 for a metal's p."}, "notes": ["Our DFT code projects the states on free atoms' orbitals, made orthogonal by Löwdin's method, and our own script averages over energy, so counts and shares are approximate.", "A shell's centre is the mean energy of the middle 80% of its filled states, over all its element's atoms, and its marks are the means around their 10% and 90% points. Its count includes its share of the bonds, so a formally empty shell has one too.", "Energies are from the valence-band top, and states are counted down to −12 eV, or −17 for Bi 6s, Bi 6p and S 3p. A shell may have gaps between its marks, so its centre is a mean and needn't be a level. Weight in a distant band can pull a mark far out, and the centre too.", "The shares of the highest filled and the lowest empty state are means over any states that are degenerate with them. Those within 0.3 eV can differ, since a flatter band nearby can outweigh that state.", "The rest of the states lies in shells that aren't named, such as most elements' outer s, or in no orbital, as between the atoms. Most metals' empty p shells aren't projected on, so their neighbours' counts and shares take in part of that weight.", "These states are calculated without spin–orbit coupling, which would split Bi 6p.", "The remaining notes are on the crystal's structure and ground state.", "r²SCAN+rVV10 puts Cu's and Ag's filled d levels too high, so such a compound's gap is typically 0.6 to 1.1 eV too narrow, and can close.", "With spin–orbit coupling a gap in r²SCAN+rVV10 is usually too narrow, so it needn't be nearer the real one than the gap without."], "caution": "The crystal's structure or ground state is in some doubt; see the notes after the results.", "structure": {"cell": {"a": 11.387}, "sites": [["Bi", "4a", 0, 0, 0], ["Bi", "16e", 0.6191, 0.6191, 0.6191], ["Cu", "4c", 0.25, 0.25, 0.25], ["S", "16e", 0.3711, 0.3711, 0.3711], ["S", "16e", 0.8657, 0.8657, 0.8657]], "relaxed_in": "r²SCAN+rVV10", "starting_structure": "a calculated one from the Alexandria database"}, "values": {"filled_shells": {"Bi 6s": {"electrons_per_atom": 2.0, "centre_eV": -10.21, "lower_mark_eV": -13.9, "upper_mark_eV": -2.7}, "Bi 6p": {"electrons_per_atom": 2.2, "centre_eV": null, "lower_mark_eV": null, "upper_mark_eV": -1.9}, "Cu 3d": {"electrons_per_atom": 9.7, "centre_eV": -1.1, "lower_mark_eV": -2.7, "upper_mark_eV": -0.2}, "S 3p": {"electrons_per_atom": 4.7, "centre_eV": -2.66, "lower_mark_eV": -5.3, "upper_mark_eV": -0.6}}, "shares_within_0.3_eV_of_the_valence_band_top_percent": {"S 3p": 47, "Cu 3d": 40, "Bi 6s": 6, "Bi 6p": 4, "the rest": 4}, "shares_within_0.3_eV_of_the_conduction_band_bottom_percent": {"Bi 6p": 62, "S 3p": 15, "Bi 6s": 1, "Cu 3d": 1, "the rest": 21}, "shares_of_the_highest_filled_state_percent": {"S 3p": 55, "Cu 3d": 30, "Bi 6s": 8, "Bi 6p": 2, "the rest": 4}, "shares_of_the_lowest_empty_state_percent": {"Bi 6p": 62, "S 3p": 9, "the rest": 28}}, "ground_state": {"method": "r²SCAN+rVV10", "program": "our DFT code", "energy_above_hull_meV_per_atom": 91, "magnetic_order": "none"}, "notes_on_the_results": {"notes": ["Part of Bi 6p lies far down, among the s bands, which pull its lower mark down to −12.5 eV, and can pull its centre too, which comes out at −4.65 eV, so neither is given as a value.", "The remaining notes are on the crystal's structure and ground state.", "Another structure of this formula, one from the Materials Project in space group C2, lies 80 meV per atom below the crystal."]}, "run_times": {"this_property": ["Our DFT code, r²SCAN+rVV10 single point with density of states (14 atoms, 4×4×4 k-mesh, 9×9×9 k-mesh for the density of states): 24 s on 16 vCPUs (AMD EPYC)."]}}